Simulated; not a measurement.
{"formula": "CaCN2", "space_group": "Pnma", "property": "surface energy and band edges", "of": {"face": "(1 0 0)", "termination": "N, with Ca at 0.55 Å beneath it as cut"}, "method": {"name": "r²SCAN on a slab, with HSE06 for the band edges that are marked so", "program": "dft", "known_error": "In our tests on ten faces, ionisation energies were on average 0.4 eV off in HSE06 and 0.8 in r²SCAN, and up to 1.1 and 1.7 too low (MgO), and seven faces' affinities 0.3 and 0.4 eV off on average, and up to 0.9 and 1.2; the surface energy is untested."}, "notes": ["The band edges are the crystal's own, and leave out the face's states in the gap.", "The cut breaks 10.5 Ca–N (2.51 Å) bonds per nm², for the two new faces together.", "The slab is bare and stoichiometric. A learned potential (PET-OMat) chose its cut and starting positions, from which r²SCAN relaxed it, with its middle held. A reconstruction may have been missed.", "The remaining notes are on the crystal's structure and ground state.", "The gap in r²SCAN is typically 20 to 30% too narrow, by our tests."], "caution": "Some of these results are doubtful; see the notes after them.", "values": {"surface_energy_J_per_m2": 0.53, "ionisation_energy_eV": 5.24, "electron_affinity_eV": 0.66, "ionisation_energy_hse06_eV": 5.75, "electron_affinity_hse06_eV": 0.36, "gap_at_face_eV": 3.98, "filled_surface_states_above_valence_top_eV": 0.25, "empty_surface_states_below_conduction_bottom_eV": 0.34, "tensile_surface_stress_averaged_over_directions_N_per_m": -0.5, "outer_atoms_move_out_from_slab_middle_A": {"N": -0.11}}, "structure": {"cell": {"a": 11.816, "b": 3.678, "c": 5.167}, "sites": [["Ca", "4c", 0.1303, 0.25, 0.0939], ["C", "4c", 0.3782, 0.25, 0.0964], ["N", "4c", 0.3236, 0.25, 0.8936], ["N", "4c", 0.4288, 0.25, 0.3036]], "relaxed_in": "r²SCAN", "starting_structure": "a calculated one from the Alexandria database", "slab": {"atoms": 32, "thickness_A": 23.6, "surface_cell": {"a": 3.68, "b": 5.17, "gamma": 90.0}}}, "ground_state": {"method": "r²SCAN", "program": "dft", "energy_above_hull_meV_per_atom": 9, "magnetic_order": "none"}, "notes_on_the_results": {"notes": ["The lowest of the face's empty states lies only 1.01 eV under the vacuum level, and so may reach well outside the face.", "Another cut of this face gives 0.53 J/m².", "The remaining notes are on the crystal's structure and ground state.", "The crystal lies 9 meV per atom above another structure of this formula, a measured one (COD 1539973) in space group R-3m."]}, "run_times": {"this_property": ["The learned potential PET-OMat, first guess at the structure, which DFT may not use (16 atoms): 13 s on 4 vCPUs (AMD EPYC).", "The learned potential PET-OMat, screening and relaxations of candidate slabs, 3 runs (at most 128 atoms): from 99 s (1 face) to 14 min (12 faces) on 16 vCPUs, summing to 17 min.", "r²SCAN relaxation in a fixed cell (16 atoms, 20 k-points, cell with vacuum, 4 steps): 24 s on 4 vCPUs (Intel Xeon).", "r²SCAN relaxation in a fixed cell, 7 runs (cell with vacuum): from 7 s (16 atoms, 20 k-points, 4 steps) to 72 s (64 atoms, 6 k-points, 4 steps) on 16 vCPUs (Intel Xeon), summing to 4.5 min.", "r²SCAN single point, 8 runs: from 8 s (16 atoms, 72 k-points) to 48 s (32 atoms, 24 k-points, cell with vacuum) on 4 vCPUs (Intel Xeon), summing to 2.4 min.", "r²SCAN single point, 7 runs (cell with vacuum): from 10 s (64 atoms, 4 k-points) to 50 s (96 atoms, 8 k-points) on 16 vCPUs, summing to 3.1 min.", "r²SCAN single point with band energies, 4 runs (cell with vacuum): from 28 s (32 atoms, 24 k-points, bands at 33 k-points) to 1.7 min (96 atoms, 8 k-points, bands at 14 k-points) on 16 vCPUs (Intel Xeon), summing to 4.6 min.", "r²SCAN single point with band energies, 2 runs (16 atoms, bands at 1 k-point): 9 s (30 k-points) and 9 s (32 k-points) on 4 vCPUs (Intel Xeon).", "HSE06 single point with band energies (16 atoms, 30 k-points, bands at 2 k-points): 11 s on 16 vCPUs (Intel Xeon).", "HSE06 single point, 4 runs (cell with vacuum): from 14 s (16 atoms, 12 k-points) to 87 s (48 atoms, 6 k-points) on 16 vCPUs (Intel Xeon), summing to 3.4 min.", "Together these used 9.1 vCPU-hours.", "These runs were for 4 cuts of its faces together."]}}